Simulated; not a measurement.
{"formula": "NdTe2", "space_group": "P4/nmm", "property": "Bader charges", "method": {"name": "r²SCAN+rVV10, with Bader's analysis of the density", "program": "our DFT code", "known_error": "In our tests on ten compounds of lanthanides with 4f in the core, our DFT code's charge on the lanthanide was 0.03 to 0.08 e higher than VASP's, and no other element's differed by more."}, "notes": ["Sites are numbered by element in the order of the structure's list, and are given only where an element's atoms differ by 0.05 e or more.", "A Bader charge is not an oxidation state: in a salt it's usually smaller, and in an alloy it also counts how the atoms share the space.", "Our own script averages the atoms' charges, and gives any maximum of the density on a bond between two like atoms of a non-metal or metalloid to those atoms.", "Electrons between the atoms, as in an electride, count as an atom's unless the density has a maximum there.", "The values leave out spin–orbit coupling.", "The remaining notes are on the crystal's structure and ground state.", "Nd is calculated as trivalent, with its 4f electrons held in the core, so their moment and levels are left out. Its PAW file is pslibrary's, regenerated with an added f projector that was set by agreement with VASP.", "The ground state's values with spin–orbit coupling are our DFT code's without it, plus the changes that VASP finds in r²SCAN, since our DFT code can't add it with our PAW files that hold 4f electrons in the core."], "values": {"mean_charges_e": {"Nd": 1.73, "Te": -0.86}, "charges_of_unlike_sites_e": {"Te1": -0.58, "Te2": -1.15}, "mean_basin_volumes_Å3": {"Nd": 20.7, "Te": 35.6}}, "structure": {"origin_choice": 2, "cell": {"a": 4.498, "c": 9.087}, "sites": [["Nd", "2c", 0.25, 0.25, 0.2711], ["Te", "2a", 0.75, 0.25, 0], ["Te", "2c", 0.25, 0.25, 0.6305]], "relaxed_in": "r²SCAN+rVV10", "starting_structure": "a calculated one from the Materials Project"}, "ground_state": {"method": "r²SCAN+rVV10", "program": "our DFT code", "energy_above_hull_meV_per_atom": 12, "magnetic_order_without_4f_moments": "none"}, "run_times": {"this_property": ["Our DFT code, r²SCAN+rVV10 single point with Bader charges (6 atoms, 486 k-points): 21 s on 4 vCPUs (AMD EPYC)."]}}